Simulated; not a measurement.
{"formula": "Sr2CrSbO6", "space_group": "P2_1/c", "property": "magnetic ground state among collinear orders", "method": {"name": "r²SCAN+U (U = 1 eV on Cr)", "program": "dft", "known_error": "On oxides and halides with a U in our tests, it told rightly whether a magnet has a net moment or is an antiferromagnet in 158 of 184, missed measured ordered moments by 0.3 μB on average, and gave an order to 10 of 11 that really have none. Its competing phases and elements may have used any of our builds. Put on one zero, their energies agreed within 0.13 meV per atom in nine of ten, but about one magnetic run in fifty ended in another state."}, "notes": ["The moments are spins alone, and a site's is that within a sphere whose radius is about 0.4 of its atom's shortest bond.", "The values with spin–orbit coupling rest on a further run, with no atom moved and the spins started along c. All the others leave it out.", "In our tests on oxides, the gap in r²SCAN with a U missed measured ones by 0.5 eV on average, and was about as often too wide as too narrow."], "caution": "Some of these results are doubtful; see the notes after them.", "structure": {"cell": {"a": 5.603, "b": 5.566, "c": 9.648, "beta": 125.49}, "sites": [["Sr", "4e", 0.2474, 0.0057, 0.7497], ["Cr", "2a", 0, 0, 0], ["Sb", "2d", 0.5, 0, 0.5], ["O", "4e", 0.2167, 0.2401, 0.4737], ["O", "4e", 0.2342, 0.7422, 0.4738], ["O", "4e", 0.3016, 0.0017, 0.2514]], "relaxed_in": "r²SCAN+U (U = 1 eV on Cr)", "starting_structure": "a calculated one from the Open Quantum Materials Database"}, "values": {"magnetic_order": "antiferromagnetic", "kind_of_order_is_decided_in_this_method": true, "net_moment_μB_per_formula_unit": 0.0, "site_moments_μB": {"Cr": [2.43, -2.43]}, "with_spin_orbit": {"sizes_of_spin_moments_μB": {"Cr": 2.43}}, "without_it_on_the_same_k_points": {"sizes_of_spin_moments_μB": {"Cr": 2.43}}, "list_of_orders": [{"order": "the ground state's order (spins opposed in 3/5 of the Cr–Cr pairs at 5.57 Å and all at 5.60 Å)", "energy_meV_per_magnetic_atom": -0.4}, {"order": "spins opposed in 3/5 of the Cr–Cr pairs at 5.57 Å and none at 5.60 Å", "energy_meV_per_magnetic_atom": -0.2}, {"order": "parallel spins", "energy_meV_per_magnetic_atom": 0}, {"order": "spins opposed in 2/5 of the Cr–Cr pairs at 5.57 Å and all at 5.60 Å", "energy_meV_per_magnetic_atom": 0.2}]}, "ground_state": {"method": "r²SCAN+U", "program": "dft", "energy_above_hull_meV_per_atom": 0}, "notes_on_the_results": {"notes": ["By their coarse meshes of k-points, the list's energies can be several meV off.", "Spins are opposed in 3/5 of the Cr–Cr pairs at 5.57 Å and in all at 5.60 Å. The spins form alternating (1 1 −1) layers, 3.9 Å apart.", "This is the lowest state found from nine collinear starts. The list's distances and energies, per Cr, are from rougher runs with fewer k-points, on the structure relaxed from parallel spins. With the two compared states relaxed and with the full k-points, this state lies 0.8 meV per Cr below parallel spins. The list leaves out further states, from +0.8 up.", "In its magnetic order, a distortion strains the crystal by up to 0.2% and shifts atoms by up to 0.05 Å, which is averaged out in the structure that is given."]}}